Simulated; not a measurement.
{"formula": "Mg2SiO4", "space_group": "Pnma", "property": "infrared spectrum", "method": {"name": "r²SCAN, from the harmonic vibrations at Γ and the Born charges", "program": "our DFT code", "known_error": "In our tests of r²SCAN on 200 measured infrared and Raman lines of 41 crystals, half of the frequencies were within 1.6% and nine in ten within 7%, soft ones worst, but no intensity was compared with a measurement."}, "notes": ["By symmetry, the optical modes are 11Ag + 7B1g + 11B2g + 7B3g, seen in Raman spectra alone; 13B1u + 9B2u + 13B3u, seen in infrared spectra alone; and 10Au, seen in neither.", "The lines are at their harmonic, transverse frequencies. Stability away from Γ wasn't calculated. Only some are described one by one, mostly the strongest. Intensities are areas, averaged over directions and for a mole of the formula as it's written. A relative one has the largest as 100, and is null where symmetry forbids the line. Brackets give the direction of the field that is absorbed. Only the main shares of the kinetic energy are given.", "The remaining notes are on the crystal's structure and ground state.", "The gap in r²SCAN is typically 20 to 30% too narrow, by our tests."], "caution": "The crystal's structure or ground state is in some doubt; see the notes after the results.", "values": {"infrared_active_lines": 35, "strongest_line_cm-1": 876, "its_intensity_km_per_mol": 668, "total_intensity_km_per_mol": 4212, "highest_polar_longitudinal_frequency_cm-1": 1076, "lines": [{"frequency_cm-1": 103, "symmetry": "Au", "relative_intensity": null, "raman_active": false, "kinetic_energy": "O 41%, Mg 38%, Si 21%", "motion": "shifts SiO₄ groups"}, {"frequency_cm-1": 291, "symmetry": "B3u (∥ a)", "relative_intensity": 28, "raman_active": false, "kinetic_energy": "Mg 74%", "motion": "stretches Mg–O"}, {"frequency_cm-1": 353, "symmetry": "B3u (∥ a)", "relative_intensity": 32, "raman_active": false, "kinetic_energy": "Mg 55%, O 45%", "motion": "stretches Mg–O"}, {"frequency_cm-1": 405, "symmetry": "B1u (∥ c)", "relative_intensity": 56, "raman_active": false, "kinetic_energy": "Mg 51%, O 47%", "motion": "stretches Mg–O"}, {"frequency_cm-1": 420, "symmetry": "B2u (∥ b)", "relative_intensity": 28, "raman_active": false, "kinetic_energy": "Mg 66%, O 30%", "motion": "stretches Mg–O"}, {"frequency_cm-1": 873, "symmetry": "B3u (∥ a)", "relative_intensity": 70, "raman_active": false, "kinetic_energy": "O 64%, Si 34%", "motion": "stretches Si–O antisymmetrically"}, {"frequency_cm-1": 876, "symmetry": "B2u (∥ b)", "relative_intensity": 100, "raman_active": false, "kinetic_energy": "O 59%, Si 41%", "motion": "stretches Si–O antisymmetrically"}, {"frequency_cm-1": 960, "symmetry": "B1u (∥ c)", "relative_intensity": 35, "raman_active": false, "kinetic_energy": "O 56%, Si 42%", "motion": "stretches Si–O antisymmetrically"}, {"frequency_cm-1": 977, "symmetry": "B1u (∥ c)", "relative_intensity": 63, "raman_active": false, "kinetic_energy": "O 55%, Si 43%", "motion": "stretches Si–O antisymmetrically"}, {"frequency_cm-1": 986, "symmetry": "B3u (∥ a)", "relative_intensity": 1, "raman_active": false, "kinetic_energy": "O 53%, Si 47%", "motion": "stretches Si–O antisymmetrically"}], "all_absorbing_lines_cm-1": [145, 202, 203, 276, 278, 278, 291, 291, 295, 307, 320, 353, 384, 396, 405, 412, 420, 420, 459, 475, 478, 505, 506, 508, 529, 532, 604, 626, 835, 836, 873, 876, 960, 977, 986], "their_relative_intensities": [0, 0, 0, 1, 1, 1, 28, 21, 6, 1, 2, 32, 27, 19, 56, 24, 28, 8, 10, 0, 10, 20, 24, 4, 10, 0, 17, 0, 12, 1, 70, 100, 35, 63, 1]}, "structure": {"cell": {"a": 10.183, "b": 5.974, "c": 4.752}, "sites": [["Mg", "4a", 0, 0, 0], ["Mg", "4c", 0.2233, 0.25, 0.4911], ["Si", "4c", 0.4062, 0.25, 0.9259], ["O", "4c", 0.0535, 0.25, 0.722], ["O", "4c", 0.4084, 0.25, 0.266], ["O", "8d", 0.163, 0.5326, 0.2765]], "relaxed_in": "r²SCAN", "starting_structure": "a measured one from the Crystallography Open Database"}, "measured": ["The measured highest infrared-active phonon that isn't an LO mode is 987 cm⁻¹, by infrared reflectivity, on a single crystal (quoted by Méheut et al., arXiv:2609.03486, 2026).", "A measured frequency includes anharmonicity, which a harmonic one leaves out, and a mode that the measurement doesn't see can lie higher."], "ground_state": {"method": "r²SCAN", "program": "our DFT code", "energy_above_hull_meV_per_atom": 0, "magnetic_order": "none"}, "notes_on_the_results": {"notes": ["The Born charges, as means over directions and each element's atoms, are 2.05 for Mg, 2.89 for Si and −1.75 for O.", "The remaining notes are on the crystal's structure and ground state.", "Only estimates put some other structures of this formula higher, so one may still be lower. They rest partly on a stored DFT result in ABINIT's r²SCAN, shifted by a fit to the scale of our DFT code's r²SCAN, and partly on structures that a learned potential relaxed, and DFT didn't."]}, "run_times": {"this_property": ["Our DFT code, r²SCAN DFPT Γ-point phonons, permittivity and Born charges with their ground state (28 atoms, 36 k-points): 69 s on one H100 GPU."]}}